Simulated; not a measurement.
{"formula": "Tb2S3", "space_group": "Pnma", "property": "point defect", "of": {"defect": "P on S's site", "site": ["S", "4c", 0.1193, 0.25, 0.9444]}, "method": {"name": "HSE06 supercell at one k-point, with the atoms held where r²SCAN left them after a search in PBEsol, and corrected for its size", "program": "VASP 6.6.1, with our DFT code for the band gap and the permittivities, and pydefect 0.10.1 for the correction"}, "notes": ["Only the nearest neighbours are listed, so longer bonds may be left out.", "The remaining notes are on the crystal's structure and ground state.", "Tb is calculated as trivalent, with its 4f electrons held in the core, so their moment and levels are left out. Its PAW file is pslibrary's, regenerated with an added f projector that was set by agreement with VASP."], "structure": {"cell": {"a": 10.676, "b": 3.886, "c": 10.503}, "sites": [["Tb", "4c", 0.01, 0.25, 0.1866], ["Tb", "4c", 0.1919, 0.25, 0.504], ["S", "4c", 0.1193, 0.25, 0.9444], ["S", "4c", 0.2724, 0.25, 0.1961], ["S", "4c", 0.454, 0.25, 0.8731]], "relaxed_in": "r²SCAN", "starting_structure": "a calculated one from the Materials Project"}, "values": {"host_band_gap_eV": 1.32, "stable_charges": [1, -1], "transition_levels": [{"charges": "+1/-1", "above_valence_band_eV": 1.2, "below_conduction_band_eV": 0.13}]}, "ground_state": {"method": "r²SCAN", "program": "our DFT code", "energy_above_hull_meV_per_atom": 0, "magnetic_order_without_4f_moments": "none"}, "notes_on_the_results": {"notes": ["Charges from +1 to −1 were calculated, in a supercell of 60 atoms whose images lie 10.5 Å apart. There, at one mean-value k-point, away from Γ, VASP relaxed eleven defect structures with PBEsol, and then, with r²SCAN, the best at each charge that the defect held. A relaxation stops, often at its first step in the second functional, once it is predicted to gain under 4 meV more in the first or 8 meV in the second, and that gain is counted. One that runs out of steps may have up to 50 meV left. The size correction (after Kumagai and Oba) uses a static permittivity of 16.9 to 18.4 by axis. Of three sites it is on the one that is lowest at a charge of −1, by 0.10 and 0.25 eV in PBEsol. Its other charges were started only there, and on another site its levels may differ.", "VASP then ran HSE06 on three of the defect's structures and on the perfect cell, with the atoms held. Those are the states that were stable in r²SCAN or might become so, and the hybrid hasn't tested any other charge. The valence-band top is the perfect cell's highest level, moved by r²SCAN's step from its k-point to the true top, and the gap of 1.3 eV is HSE06's by our DFT code. The 4f electrons of Tb are held in the core, so any band edge, level or trapping that they would bring is left out.", "As the Fermi level rises through the gap, the defect's charge goes from +1 to −1. (+1/−1) lies 1.20 eV above the valence-band top and 0.13 eV below the conduction-band bottom. It takes more than one electron at once (negative U), and there the charge 0 lies 0.11 eV higher by a hydrogen-like estimate.", "Counting from the valence-band top, the study from r²SCAN's energies, in the same gap, has (+1/−1) at 1.13 eV.", "At a charge of −1, it has 5 Tb at 2.72 to 2.82 Å and 1 S at 3.12 Å, where S had 5 Tb at 2.75 to 2.87 Å and 1 S at 3.11 Å. At a charge of +1, it has 1 S at 2.20 Å and 3 Tb at 2.79 to 2.94 Å, where S had 5 Tb at 2.75 to 2.87 Å and 1 S at 3.11 Å (of which 2 Tb are now 2.97 Å away), and lies 0.3 Å off the site.", "The remaining notes are on the crystal's structure and ground state.", "At its size, the gap in r²SCAN is typically 20 to 40% too narrow, by our tests, and can be under half the real one."], "on_the_method": {"known_error": "Only two deep acceptors' levels were checked, which were 0.06 and 0.13 eV deeper than measured."}}, "run_times": {"this_property": ["Our DFT code, r²SCAN single point (20 atoms, 24 k-points): 10 s on 4 vCPUs (AMD EPYC).", "Our DFT code, HSE06 single point (20 atoms, 32 k-points): 84 s on 32 vCPUs (AMD EPYC).", "Our DFT code, r²SCAN single point with band energies (20 atoms, 48 k-points, bands at 4 k-points): 20 s on 4 vCPUs (AMD EPYC).", "Our DFT code, r²SCAN DFPT Γ-point phonons, permittivity and Born charges with their ground state (20 atoms, 72 k-points, 432-point k-mesh for the field's response in a reduced basis): 13 min on 16 vCPUs (AMD EPYC).", "pydefect, finite-size charge corrections, 13 runs: 2 to 3 s each on 4 vCPUs, summing to 34 s.", "Its runs, timed or not, include those on the perfect crystal, and the semilocal search for the defect's structures."]}}